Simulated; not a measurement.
{"formula": "NbRh", "space_group": "Amm2", "property": "Bader charges", "method": {"name": "r²SCAN, with Bader's analysis of the density", "program": "our DFT code", "known_error": "In our tests on over 100 crystals, our DFT code's and VASP's mean charges of an element differed by 0.01 e in the median, and by about 0.3 e at most, in perchlorates, where our DFT code's match a calculation with all the electrons."}, "notes": ["Sites are numbered by element in the order of the structure's list, and are given only where an element's atoms differ by 0.05 e or more.", "A Bader charge is not an oxidation state: in a salt it's usually smaller, and in an alloy it also counts how the atoms share the space.", "Our own script averages the atoms' charges, and gives any maximum of the density on a bond between two like atoms of a non-metal or metalloid to those atoms.", "Electrons between the atoms, as in an electride, count as an atom's unless the density has a maximum there."], "caution": "The crystal's structure or ground state is in some doubt; see the notes after the results.", "values": {"mean_charges_e": {"Nb": 1.09, "Rh": -1.09}, "charges_of_unlike_sites_e": {"Nb1": 1.01, "Nb2": 1.13}, "mean_basin_volumes_Å3": {"Nb": 13.5, "Rh": 18.0}}, "structure": {"cell": {"a": 2.862, "b": 13.731, "c": 4.816}, "sites": [["Nb", "2a", 0, 0, 0], ["Nb", "4d", 0, 0.1586, 0.3759], ["Rh", "2b", 0.5, 0, 0.5177], ["Rh", "4e", 0.5, 0.174, 0.8736]], "relaxed_in": "r²SCAN", "starting_structure": "a calculated one from the Alexandria database"}, "ground_state": {"method": "r²SCAN", "program": "our DFT code", "energy_above_hull_meV_per_atom": 25, "magnetic_order": "antiferromagnetic"}, "notes_on_the_results": {"notes": ["The remaining notes are on the crystal's structure and ground state.", "Another structure of this formula, a measured one (COD 2310202) in space group P4/mmm, lies 25 meV per atom below the crystal.", "DFT often gives a metal weak moments that the real one lacks, so this one's may not be real."]}, "run_times": {"this_property": ["Our DFT code, r²SCAN single point with Bader charges (12 atoms, 480 k-points, spin-polarised): 81 s on 16 vCPUs (Intel Xeon)."]}}